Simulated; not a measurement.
{"film": "phosphosilicate glass with one P to eight Si", "guest": "Ga", "method": "Plane-wave PAW DFT in our DFT code, at Γ, in fixed periodic cells with one added atom of the guest. Many starts were proposed by a learned potential, and r²SCAN found every structure here, with a cutoff of 330 eV, coarse grids and a held total spin. Energies are single points at those structures, with a free spin and the program's search for lower electronic states, in r²SCAN, r²SCAN+rVV10 and PBEsol at 570 eV, and in HSE06 and DD-PBE0 at 510 eV. (The cutoffs are smooth, and the program's warnings quote their upper ends, 10% higher.) Another method may prefer another site, spin or path than r²SCAN's. DD-PBE0 is PBE0 with 1/ε∞ of exact exchange, here 0.46. A full shell with a wide gap was tested for a magnetic state only in r²SCAN. There is no spin–orbit coupling, and no thermal or zero-point term. A cell's highest filled and lowest empty Kohn–Sham levels are given where they lie at the guest, shifted for its images, which can put them outside the gap.", "cells": "The film is modelled by 5 periodic cells, with no surface, which were chosen from 12 for a low energy and a wide gap. Each was built from chosen groups, with no dangling bond, by Wooten, Winer and Weaire's bond switching on our own rough springs, at a chosen 2.2 g/cm³, so its chemistry is assumed, and a deposited film has more defects. The learned potential PET-MAD-S 1.6 then relaxed each, with or without a brief anneal, and kept whichever of 50 or more local disturbances lowered it, and r²SCAN+rVV10 relaxed it to zero stress. This record uses 3 of them.", "check_against_measurements": "We found no measured energy of solution or charge level to check these against. Ten ions' bonds in silica, two silicate glasses and As₂Se₃ were a mean of 3.7% from those in X-ray absorption, and mostly too long, which missed our mark of 3%. The measured ions have compensating charges nearby, which these lack, and six are in a glass of another composition.", "known_errors": "Cells scatter by a median 0.14 eV, and in 10 trials another seed's first search moved the stablest energy by a mean of 0.15 eV (each about 6% of a typical one), and at worst by 0.65 eV. In cells four times as large, 9 energies at charge +1 moved by a mean of 0.02 eV (about 1%), 16 at +2 by 0.10 eV (2%), and 10 at higher charges by 0.25 eV (5%), and at worst by 0.53 eV. About a tenth of charged sites have a potential that is centred away from the guest, and can be further off. VASP's r²SCAN, at the same structures, differed from 21 energies of solution by a mean of 0.04 eV (1.5%). A search twice as hard found a site over 0.1 eV lower for 16 of 81 charges, and ended that much higher for 3. Real films have rarer and deeper sites, and other defects, than a few small cells do, and their density may differ.", "film_alone": {"atoms_in_a_cell": {"Si": 32, "P": 4, "O": 74}, "density_g_per_cm3": 2.31, "r²SCAN_permittivity_at_Γ_as_a_median_of_three_cells": {"static": 4.0, "optical": 2.19}, "gap_at_Γ_eV": {"r²SCAN": 6.0, "r²SCAN+rVV10": 5.88, "PBEsol": 5.3, "HSE06": 7.1, "DD-PBE0": 10.04}}, "definitions": "An energy of solution is that of moving one atom from its own crystal (orthorhombic (α) Ga, relaxed in each semilocal method on a dense mesh), or from the vacuum, to the lowest site found in a cell. Any electrons go to or from the middle of that method's gap. A real contact sets another Fermi level, and each eV higher adds the charge × 1 eV, so a negative energy needn't mean that the metal dissolves. A charge is the whole cell's, and needn't be the guest's oxidation state. Its images are corrected by Kumagai and Oba's scheme. Charges from 0 to +3 were tried. A learned potential relaxed over 100 starts in a cell, in its voids and its bonds, and at each charge r²SCAN relaxed the lowest few and some others. In cell 1 r²SCAN also started from low sites found there for Y. In cell 2 r²SCAN also started from low sites found there for Al. In cell 3 r²SCAN also started from low sites found there for Mg. The guest replaces no atom, so a slow reaction with the film could end lower. A charge has values only if r²SCAN leaves no loose electron, hole or spin in the film in at least half of the cells, though the film's own bonds may take up or give a pair of electrons. A level under 0 or over the gap lies in a band. Two of the film's atoms count as bonded up to 0.33 Å over their covalent radii's sum, unless both are Si, Ge, B or P and they share two or more N, O or C neighbours. A bond is listed as broken or made only if their distance also changes by over 0.5 Å, and a metal's contacts with metals, Si or Ge aren't listed.", "stablest_charge_at_mid-gap": {"r²SCAN": "+1", "r²SCAN+rVV10": "+1", "PBEsol": "+1", "HSE06": "+1", "DD-PBE0": "+1"}, "its_mean_energy_of_solution_eV": {"from_its_crystal": {"r²SCAN": 0.63, "r²SCAN+rVV10": 0.48, "PBEsol": 0.62}, "from_the_free_atom": {"r²SCAN": -2.21, "r²SCAN+rVV10": -2.55, "PBEsol": -2.44, "HSE06": -2.29, "DD-PBE0": -2.64}}, "references'_moments_μB": {"the_free_atom": 1.0}, "mean_charge_levels_over_the_valence_edge_eV": {"r²SCAN": {"+3/+1": 0.69, "+1/0": 4.39}, "r²SCAN+rVV10": {"+3/+1": 0.67, "+1/0": 4.36}, "PBEsol": {"+3/+1": 0.43, "+1/0": 4.16}, "HSE06": {"+3/+1": 1.6, "+1/0": 5.45}, "DD-PBE0": {"+3/+1": 3.48, "+1/0": 7.25}}, "methods_agree_on": {"the_stablest_charge": true, "the_sign_from_its_crystal": true, "the_sign_from_the_free_atom": true}, "by_charge": {"0": {"mean_from_its_crystal_eV": {"r²SCAN": 2.02, "r²SCAN+rVV10": 1.9, "PBEsol": 2.13}, "mean_from_the_free_atom_eV": {"r²SCAN": -0.82, "r²SCAN+rVV10": -1.13, "PBEsol": -0.94, "HSE06": -0.39, "DD-PBE0": -0.41}, "r²SCAN_lowest_sites": {"cell 1": {"from_its_crystal_eV": 1.62, "film's_bonds_changed": {"broken": {"P–O": 1}}, "neighbours_Å": "O 1.84, O 1.89, O 1.98", "guest's_Bader_charge_e": 1.41, "cell's_moment_μB": 1.0, "guest's_Hirshfeld_moment_μB": 0.62, "highest_filled_level": {"over_the_film's_valence_edge_eV": 2.17, "share_on_the_guest": 0.5}, "lowest_empty_level": {"over_the_film's_valence_edge_eV": 3.99, "share_on_the_guest": 0.56}, "atoms_within_3.6_Å_of_the_guest_xyz": "O 0.84 -0.95 1.34; O 0.45 -1.22 -1.37; O -1.89 -0.55 0.21; O 1.82 1.89 1.02; P -0.12 -2.65 -1.49; P -2.63 -1.24 -0.90; O -0.30 -3.18 0.06; P 1.91 -0.92 2.41; O 3.25 0.00 -0.53; O -0.57 2.84 1.69; O -1.83 -2.31 -1.67; Si 3.04 1.53 -0.01"}, "cell 2": {"from_its_crystal_eV": 2.41, "film's_bonds_changed": {"broken": {"P–O": 1}}, "neighbours_Å": "O 1.84, O 1.85, O 2.21", "guest's_Bader_charge_e": 1.34, "cell's_moment_μB": 1.0, "guest's_Hirshfeld_moment_μB": 0.56, "highest_filled_level": {"over_the_film's_valence_edge_eV": 2.38, "share_on_the_guest": 0.44}, "lowest_empty_level": {"over_the_film's_valence_edge_eV": 4.08, "share_on_the_guest": 0.51}, "atoms_within_3.6_Å_of_the_guest_xyz": "O -0.12 1.84 -0.04; O 0.22 -0.62 1.73; O -2.20 -0.12 -0.21; O 2.32 1.35 -0.75; Si 1.12 2.49 -0.81; O -1.73 0.82 2.24; O -1.26 -1.32 -2.35; P -0.43 0.10 2.99; O 2.67 -1.35 -0.75; Si -2.87 0.62 1.14; Si -2.56 -1.23 -1.40; Si 2.89 0.05 -1.53; O 1.07 -3.30 0.06; O 0.55 1.41 3.14"}, "cell 3": {"from_its_crystal_eV": 2.02, "film's_bonds_changed": {"broken": {"P–O": 1}}, "neighbours_Å": "O 1.84, O 1.88, O 2.20", "guest's_Bader_charge_e": 1.34, "cell's_moment_μB": 1.0, "guest's_Hirshfeld_moment_μB": 0.58, "highest_filled_level": {"over_the_film's_valence_edge_eV": 2.14, "share_on_the_guest": 0.46}, "lowest_empty_level": {"over_the_film's_valence_edge_eV": 3.83, "share_on_the_guest": 0.54}, "atoms_within_3.6_Å_of_the_guest_xyz": "O 1.66 0.14 -0.79; O -0.11 -1.15 1.49; O -0.62 -1.99 -0.70; P -0.13 -2.60 0.87; Si 2.50 1.46 -1.06; O 1.42 -2.75 0.45; O -1.03 2.71 -1.18; O -2.38 0.76 -2.26; O 1.58 2.70 -1.54; O -3.49 0.21 0.12; Si -0.49 -2.84 -2.10"}}}, "+1": {"mean_from_its_crystal_eV": {"r²SCAN": 0.63, "r²SCAN+rVV10": 0.48, "PBEsol": 0.62}, "mean_from_the_free_atom_eV": {"r²SCAN": -2.21, "r²SCAN+rVV10": -2.55, "PBEsol": -2.44, "HSE06": -2.29, "DD-PBE0": -2.64}, "r²SCAN_lowest_sites": {"cell 1": {"from_its_crystal_eV": 0.67, "charge_correction_in_that_eV": 0.42, "film's_bonds_changed": "none", "neighbours_Å": "O 2.02", "guest's_Bader_charge_e": 0.86, "cell's_moment_μB": 0, "highest_filled_level": {"over_the_film's_valence_edge_eV": -0.4, "share_on_the_guest": 0.59}, "lowest_empty_level": {"over_the_film's_valence_edge_eV": 4.72, "share_on_the_guest": 0.57}, "atoms_within_3.6_Å_of_the_guest_xyz": "O 0.71 1.80 -0.59; O 1.87 0.30 2.05; O 2.39 -1.63 0.45; O -1.13 -2.74 0.95; O -2.15 -0.73 2.23; O -0.85 -0.33 -3.10; O -1.68 -2.36 -1.55; O -2.15 1.77 1.76; P 0.59 2.73 -1.75; O -3.48 0.16 0.05; Si -3.07 0.43 1.60; Si 3.08 -0.67 1.57"}, "cell 2": {"from_its_crystal_eV": 0.64, "charge_correction_in_that_eV": 0.41, "film's_bonds_changed": "none", "neighbours_Å": "O 2.09", "guest's_Bader_charge_e": 0.87, "cell's_moment_μB": 0, "lowest_empty_level": {"over_the_film's_valence_edge_eV": 4.67, "share_on_the_guest": 0.63}, "atoms_within_3.6_Å_of_the_guest_xyz": "O -1.92 0.27 -0.78; O -1.27 -2.23 0.30; O 0.15 2.62 -1.27; O 0.53 1.04 2.94; O -2.59 -0.70 1.96; O 0.63 -2.98 -1.47; P -2.77 0.93 -1.81; Si -2.70 -2.01 1.06; O -1.75 3.06 0.52; Si -0.53 -3.49 -0.44"}, "cell 3": {"from_its_crystal_eV": 0.58, "charge_correction_in_that_eV": 0.38, "film's_bonds_changed": {"broken": {"Si–O": 1}, "made": {"Si–O": 1}}, "neighbours_Å": "O 2.13, O 2.17", "guest's_Bader_charge_e": 0.87, "cell's_moment_μB": 0, "highest_filled_level": {"over_the_film's_valence_edge_eV": 1.03, "share_on_the_guest": 0.59}, "atoms_within_3.6_Å_of_the_guest_xyz": "O -1.14 0.43 1.74; O 1.72 0.49 1.23; O 1.52 1.39 -1.79; O -0.49 -0.06 -2.78; O -0.28 2.92 0.01; O -1.59 -2.58 0.10; O 1.13 -2.83 -0.03; P -1.13 -0.63 2.77; O 0.24 -1.36 2.88; Si 0.62 1.07 -3.12; P 2.66 1.64 1.32; Si -0.30 -3.58 0.14"}}}, "+2": {"mean_from_its_crystal_eV": {"r²SCAN": 3.13, "r²SCAN+rVV10": 2.93, "PBEsol": 3.15}, "mean_from_the_free_atom_eV": {"r²SCAN": 0.29, "r²SCAN+rVV10": -0.1, "PBEsol": 0.09, "HSE06": -0.03, "DD-PBE0": -0.87}, "r²SCAN_lowest_sites": {"cell 1": {"from_its_crystal_eV": 3.41, "charge_correction_in_that_eV": 1.54, "film's_bonds_changed": {"broken": {"Si–O": 1}, "made": {"Si–O": 1}}, "neighbours_Å": "O 1.83, O 1.95", "guest's_Bader_charge_e": 1.45, "cell's_moment_μB": 1.0, "guest's_Hirshfeld_moment_μB": 0.61, "highest_filled_level": {"over_the_film's_valence_edge_eV": -0.32, "share_on_the_guest": 0.55}, "lowest_empty_level": {"over_the_film's_valence_edge_eV": 1.45, "share_on_the_guest": 0.56}, "atoms_within_3.6_Å_of_the_guest_xyz": "O -1.54 -0.09 0.99; O 0.35 1.71 -0.86; O 2.02 0.56 1.51; O -0.48 -2.79 0.55; O -1.22 -2.01 -1.82; O 2.65 -1.40 -0.04; Si -2.76 0.96 0.81; O 0.24 2.11 2.49; O -2.02 2.41 1.11; P 0.50 2.69 -1.99; Si 3.26 -0.46 1.13; O -3.41 0.74 -0.67; Si -1.24 -3.27 -0.81"}, "cell 2": {"from_its_crystal_eV": 3.6, "charge_correction_in_that_eV": 1.57, "film's_bonds_changed": {"broken": {"Si–O": 1}, "made": {"Si–O": 1}}, "neighbours_Å": "O 2.03, O 2.03, O 2.04, O 2.17", "guest's_Bader_charge_e": 1.47, "cell's_moment_μB": 1.0, "guest's_Hirshfeld_moment_μB": 0.66, "highest_filled_level": {"over_the_film's_valence_edge_eV": -0.77, "share_on_the_guest": 0.59}, "lowest_empty_level": {"over_the_film's_valence_edge_eV": 1.07, "share_on_the_guest": 0.61}, "atoms_within_3.6_Å_of_the_guest_xyz": "O 0.08 -1.22 -1.62; O 0.90 0.82 1.63; O 1.30 1.21 -1.00; O 1.99 -0.86 0.15; Si 2.69 0.38 -0.65; O -0.84 2.49 -1.10; Si 0.74 2.79 -1.03; P 0.04 -2.72 -1.46; Si 2.21 -2.44 0.54; O -1.34 -3.05 -0.87; O 1.24 -3.21 -0.56; P 1.44 1.38 2.90"}, "cell 3": {"from_its_crystal_eV": 2.38, "charge_correction_in_that_eV": 1.55, "film's_bonds_changed": {"broken": {"Si–O": 1}, "made": {"Si–O": 1}}, "neighbours_Å": "O 1.89, O 1.92, O 2.17", "guest's_Bader_charge_e": 1.48, "cell's_moment_μB": 1.0, "guest's_Hirshfeld_moment_μB": 0.62, "highest_filled_level": {"over_the_film's_valence_edge_eV": -0.38, "share_on_the_guest": 0.56}, "lowest_empty_level": {"over_the_film's_valence_edge_eV": 1.44, "share_on_the_guest": 0.57}, "atoms_within_3.6_Å_of_the_guest_xyz": "O -1.12 -0.29 1.50; O 1.61 -0.02 1.04; O -0.26 2.15 -0.02; O 1.50 0.64 -1.91; O -0.50 -0.81 -2.81; P -1.10 -1.36 2.55; P 2.68 1.05 1.16; Si 0.60 0.31 -3.26; Si -1.81 2.82 0.12; Si 0.99 3.19 0.34; O 0.28 -2.05 2.65; O -2.86 1.80 -0.53; O 1.99 2.42 1.40; O -1.49 -3.13 -0.16; Si 3.12 0.47 -1.65"}}}, "+3": {"mean_from_its_crystal_eV": {"r²SCAN": 5.25, "r²SCAN+rVV10": 5.03, "PBEsol": 5.07}, "mean_from_the_free_atom_eV": {"r²SCAN": 2.41, "r²SCAN+rVV10": 2.0, "PBEsol": 2.0, "HSE06": 1.62, "DD-PBE0": 0.44}, "r²SCAN_lowest_sites": {"cell 1": {"from_its_crystal_eV": 5.89, "charge_correction_in_that_eV": 3.53, "film's_bonds_changed": {"broken": {"Si–O": 1}, "made": {"Si–O": 1}}, "neighbours_Å": "O 1.78, O 1.81, O 1.97, O 2.05", "guest's_Bader_charge_e": 2.04, "cell's_moment_μB": 0, "lowest_empty_level": {"over_the_film's_valence_edge_eV": 1.58, "share_on_the_guest": 0.4}, "atoms_within_3.6_Å_of_the_guest_xyz": "O -1.55 -0.80 0.34; O 0.49 0.85 -1.52; O 1.77 -0.22 0.83; O 0.10 1.31 1.58; O -2.11 1.66 0.39; Si 1.63 0.90 2.08; Si -2.87 0.18 0.14; Si -1.39 2.08 1.77; P 0.47 1.91 -2.61; O 2.45 -2.12 -0.78; Si 3.10 -1.25 0.40"}, "cell 2": {"from_its_crystal_eV": 5.03, "charge_correction_in_that_eV": 3.13, "film's_bonds_changed": {"broken": {"Si–O": 2}, "made": {"Si–O": 2}}, "neighbours_Å": "O 1.82, O 1.84, O 1.86, O 1.97", "guest's_Bader_charge_e": 2.06, "cell's_moment_μB": 0, "lowest_empty_level": {"over_the_film's_valence_edge_eV": 2.33, "share_on_the_guest": 0.36}, "atoms_within_3.6_Å_of_the_guest_xyz": "O -0.30 -1.29 -1.26; O -0.99 0.15 1.55; O 0.77 1.48 -0.82; O 1.75 -0.90 -0.02; Si 1.24 -1.77 -1.45; P 0.62 2.98 -0.99; P -1.33 -0.45 2.91; Si 3.34 -0.48 0.32; O 2.05 -1.07 -2.66; O -0.89 3.30 -0.92"}, "cell 3": {"from_its_crystal_eV": 4.84, "charge_correction_in_that_eV": 3.29, "film's_bonds_changed": {"broken": {"Si–O": 2}, "made": {"Si–O": 2}}, "neighbours_Å": "O 1.73, O 1.82, O 1.92, O 2.14", "guest's_Bader_charge_e": 2.04, "cell's_moment_μB": 0, "lowest_empty_level": {"over_the_film's_valence_edge_eV": 1.93, "share_on_the_guest": 0.37}, "atoms_within_3.6_Å_of_the_guest_xyz": "O -1.48 -0.52 0.75; O 1.56 -0.63 0.69; O 0.72 1.59 -0.80; O -0.57 0.02 -2.07; Si 0.12 1.52 -2.38; P 2.46 -1.70 0.07; O 1.52 -2.55 -0.81; Si -2.00 -1.04 2.21; Si -1.94 -0.77 -2.58; Si 2.18 2.45 -0.54; O -1.86 -2.20 -1.86; O -1.52 2.45 1.97"}}}}, "run_times": ["the guest's starting places, by geometry alone, 3 runs: 10 s each on 4 vCPUs (Intel Xeon).", "relaxations with a learned potential, and not DFT, 24 runs (111 atoms): 6 to 31 s each on one shared H100.", "relaxations at each charge, in r²SCAN at the searches' cutoff, in our DFT code, 3 runs (111 atoms): 1,108 to 3,759 s each on 8 vCPUs (AMD EPYC, Intel Xeon).", "relaxations at each charge, in r²SCAN at the searches' cutoff, in our DFT code, 12 runs (111 atoms): 41 to 365 s each on 4 vCPUs (AMD EPYC 9755).", "relaxations of the film with the guest taken out, in r²SCAN at the searches' cutoff, in our DFT code, 4 runs (110 atoms): 360 to 689 s each on 4 vCPUs (AMD EPYC 9755, Intel Xeon).", "single points in r²SCAN, with the search for lower states, in our DFT code, 3 runs (110 atoms): 52 to 197 s each on 8 vCPUs (AMD EPYC 9755, Intel Xeon).", "single points in r²SCAN, then r²SCAN+rVV10, then PBEsol, with the search for lower states, in our DFT code, 15 runs (110 to 111 atoms): 50 to 865 s each on 8 vCPUs (AMD EPYC, AMD EPYC 9755, Intel Xeon).", "single points in HSE06, then DD-PBE0, with the search for lower states, in our DFT code, 3 runs (110 atoms): 14 to 17 s each on one H200.", "single points in HSE06, then DD-PBE0, with the search for lower states, in our DFT code (111 atoms): 22 s on one H100.", "single points in HSE06, then DD-PBE0, with the search for lower states, in our DFT code, 11 runs (111 atoms): 175 to 862 s each on 16 vCPUs (AMD EPYC, Intel Xeon).", "the free atom in r²SCAN, in our DFT code (1 atoms): 166 s on 8 vCPUs (AMD EPYC).", "the free atom in r²SCAN+rVV10, in our DFT code (1 atoms): 173 s on 8 vCPUs (AMD EPYC).", "the free atom in PBEsol, in our DFT code (1 atoms): 154 s on 8 vCPUs (AMD EPYC).", "the free atom in HSE06, in our DFT code (1 atoms): 164 s on 8 vCPUs (AMD EPYC).", "the free atom in DD-PBE0, in our DFT code (1 atoms): 1,090 s on 8 vCPUs (Intel Xeon).", "the guest's own crystal, relaxed in r²SCAN, in our DFT code (4 atoms): 36 s on 8 vCPUs (AMD EPYC).", "the guest's own crystal, relaxed in r²SCAN+rVV10, in our DFT code (4 atoms): 31 s on 8 vCPUs (AMD EPYC).", "the guest's own crystal, relaxed in PBEsol, in our DFT code (4 atoms): 22 s on 8 vCPUs (AMD EPYC)."]}